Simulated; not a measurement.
{"formula": "Ba3U2VO9", "space_group": "P-3m1", "property": "magnetic ground state among collinear orders", "method": {"name": "r²SCAN+U (U = 1 eV on uranium and 1 eV on V)", "program": "dft", "known_error": "On oxides and halides with a U in our tests, it told rightly whether a magnet has a net moment or is an antiferromagnet in 158 of 184, missed measured ordered moments by 0.3 μB on average, and gave an order to 10 of 11 that really have none."}, "notes": ["The moments are spins alone, and a site's is that within a sphere whose radius is about 0.4 of its atom's shortest bond.", "A label such as O2 counts that element's sites, in the structure's order.", "The values with spin–orbit coupling rest on a further run, with no atom moved and the spins started along c. All the others leave it out. A small change in an actinide's spin doesn't show that the coupling matters little.", "The moments on uranium are the spins alone, without the orbital moment, which opposes the spin and is usually as large or larger. The real moments on uranium, and their order, may be quite different, or they may vanish.", "In our tests on oxides, the gap in r²SCAN with a U missed measured ones by 0.5 eV on average, and was about as often too wide as too narrow.", "With spin–orbit coupling a gap in r²SCAN+U is usually too narrow, so it needn't be nearer the real one than the gap without."], "caution": "Some of these results are doubtful; see the notes after them.", "structure": {"cell": {"a": 6.039, "c": 7.461}, "sites": [["Ba", "1a", 0, 0, 0], ["Ba", "2d", "1/3", "2/3", 0.3484], ["U", "2d", "1/3", "2/3", 0.8214], ["V", "1b", 0, 0, 0.5], ["O", "3e", 0.5, 0, 0], ["O", "6i", 0.1659, 0.8341, 0.6649]], "relaxed_in": "r²SCAN+U (U = 1 eV on uranium and 1 eV on V)", "starting_structure": "a calculated one from the Alexandria database"}, "values": {"magnetic_order": "antiferromagnetic", "kind_of_order_is_decided_in_this_method": true, "net_moment_μB_per_formula_unit": 0.0, "site_moments_μB": {"U": [0.96, -0.96], "V": [2.09, -2.09], "O2": [0.04, -0.04]}, "with_spin_orbit": {"sizes_of_spin_moments_μB": {"U": 0.89, "V": 2.09}}, "without_it_on_the_same_k_points": {"sizes_of_spin_moments_μB": {"U": 0.96, "V": 2.09}}, "list_of_orders": [{"order": "the ground state's order (spins opposed in none of the U–V pairs at 4.23 Å and all of the U–U pairs at 4.39 Å)", "energy_meV_per_magnetic_atom": -3.5}, {"order": "parallel spins", "energy_meV_per_magnetic_atom": 0}, {"order": "spins opposed in half of the U–V pairs at 4.23 Å and all of the U–U pairs at 4.39 Å", "energy_meV_per_magnetic_atom": 1.6}, {"order": "spins opposed in all of the U–V pairs at 4.23 Å and all of the U–U pairs at 4.39 Å", "energy_meV_per_magnetic_atom": 7.4}, {"order": "U opposed to V (spins opposed in all of the U–V pairs at 4.23 Å and none of the U–U pairs at 4.39 Å)", "energy_meV_per_magnetic_atom": 11.7}]}, "ground_state": {"method": "r²SCAN+U", "program": "dft", "energy_above_hull_meV_per_atom": 7}, "notes_on_the_results": {"notes": ["By their coarse meshes of k-points, the list's energies can be several meV off.", "Spins are parallel out to 4.23 Å, and opposed in all of the U–U pairs at 4.39 Å and in none at 5.93 Å. The spins form (001) layers 2.4 to 2.7 Å apart, three up and three down. The pairs that O bridges at over 140° are U–O–V at 4.23 Å (178°), all parallel; and U–O–U at 4.39 Å (180°), all opposed.", "This is the lowest state found from ten collinear starts. The list's distances and energies, per U or V atom, are from rougher runs with fewer k-points, on the structure relaxed from parallel spins. With the full k-points, and relaxed only where that promised a gain, this state lies 3.5 meV per U or V atom below parallel spins. Relaxing this order promised next to no gain, so its structure is the one to which the parallel start relaxed. The list leaves out further states, from +1.8 up.", "The electrons with a U may settle in several states, and this is the lowest that a search found in this cell."]}}